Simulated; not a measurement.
{"formula": "TlAsO2", "space_group": "Cc", "property": "effective masses", "method": {"name": "r²SCAN+rVV10 without spin–orbit coupling or phonons, as the bare bands' conductivity masses, averaged over each edge's carriers at 300 K", "program": "The DFT code and BoltzTraP2 26.3.1", "known_error": "In our tests against HSE06 with spin–orbit coupling, r²SCAN's mean masses were 8% off for the electrons of 12 semiconductors and 13% off for the holes of nine, which were mostly too light."}, "notes": ["The layers lie in the bc plane.", "A carrier's mass is the harmonic mean over directions.", "The distance to the next band is the least at one k-point, among the states within 0.1 eV of the edge.", "Spin–orbit coupling on its heavy atoms can change the masses markedly.", "Coordinates of k are in the reciprocal axes of the conventional cell.", "The remaining notes are on the crystal's structure and ground state.", "The gap in r²SCAN+rVV10 is typically 20 to 30% too narrow, by our tests.", "With spin–orbit coupling a gap in r²SCAN+rVV10 is usually too narrow, so it needn't be nearer the real one than the gap without."], "caution": "The crystal's structure or ground state is in some doubt; see the notes after the results.", "values": {"electron_mass_mₑ": 0.52, "electron_masses_by_direction_mₑ": {"at 15° from a": 0.45, "along b": 0.55, "at 15° from the normal to the ab plane": 0.59}, "electron_mass_within_layers_mₑ": 0.54, "electron_density_of_states_mass_mₑ": 0.9, "effective_density_of_conduction_states_at_300_K_per_cm3": 2.1e+19, "conduction_bottom_at": "zone-boundary point k = (0.5, 0.5, −0.5)", "distance_to_the_next_conduction_band_eV": 0.83, "hole_mass_mₑ": 2.9, "hole_masses_by_direction_mₑ": {"at 29° from the normal to the ab plane": 2.4, "at 11° from [10−1]": 3.2, "along b": 3.3}, "hole_mass_within_layers_mₑ": 3.0, "hole_density_of_states_mass_mₑ": 5.6, "effective_density_of_valence_states_at_300_K_per_cm3": 3.3e+20, "valence_top_at": "zone-boundary point k = (0.5, 0.5, 0)", "distance_to_the_next_valence_band_eV": 0.32}, "structure": {"cell": {"a": 12.633, "b": 5.181, "c": 4.737, "beta": 108.98}, "sites": [["Tl", "4a", 0, 0.2508, 0], ["As", "4a", 0.2359, 0.2855, 0.7375], ["O", "4a", 0.0957, 0.2193, 0.5798], ["O", "4a", 0.2346, 0.3798, 0.1094]], "relaxed_in": "r²SCAN+rVV10", "starting_structure": "a calculated one, made by putting other elements into a structure from the Materials Project or the Crystallography Open Database and relaxing it with the learned potential PET-OMat"}, "ground_state": {"method": "r²SCAN+rVV10", "program": "dft", "energy_above_hull_meV_per_atom": 0, "magnetic_order": "none"}, "notes_on_the_results": {"notes": ["The remaining notes are on the crystal's structure and ground state.", "Learned potentials relaxed some other structures of this formula and put them higher, and DFT didn't calculate them, so one may still be lower."]}, "run_times": {"this_property": ["r²SCAN+rVV10 single point with band energies (8 atoms, 60 k-points, bands at 114 k-points): 39 s on 4 vCPUs (Intel Xeon).", "r²SCAN+rVV10 single point with band energies, 4 runs (8 atoms, 60 k-points): from 6 s (bands at 270 k-points) to 9 s (bands at 320 k-points) on 16 vCPUs (AMD EPYC), summing to 30 s.", "BoltzTraP2, band interpolation and Boltzmann transport (8 atoms, 4 bands, 649 irreducible k-points): 8 s on 4 vCPUs (AMD EPYC).", "Together these used 11 vCPU-minutes."]}}